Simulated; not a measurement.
{"formula": "CaNi6Ge4", "space_group": "P-6m2", "property": "optical response and colour of a metal", "method": {"name": "r²SCAN", "program": "dft", "known_error": "In our tests on 21 metals, its reflectance near 633 nm missed the measured one by 4 percentage points in the median, but by 19 to 28 in copper, TiN and AuAl₂, and in an earlier test by 38 in VN."}, "notes": ["The spectrum is that of independent particles, without local fields or spin–orbit coupling. The free electrons' damping isn't calculated, but taken as 0.1 eV. The transitions between bands are smeared by 0.1 eV, and their lifetimes, which would smooth peaks and dips, are left out.", "A reflectance is a flat surface's at normal incidence, and the colour is that of its mirror reflection in daylight. They and ε are means over polarisations. The film is free-standing and has that mean ε, and the sunlight is AM1.5G. The sphere is far smaller than the wavelength, and a value for a range is a mean over photon energy.", "The lowest plasmon is taken as the first energy at which ε₁ rises through zero with an ε₂ under 2, or under 5 if that zero is sharp. The strongest peak of energy loss can lie far higher. Over 8 eV ε₁ often grazes zero, so the plasmon can be many eV wide, and another zero could have counted. Its energy hasn't been tested against measurement."], "values": {"unscreened_plasma_energy_of_free_electrons_eV": 3.18, "least_unscreened_plasma_energy_over_polarisations_eV": 2.86, "polarisation_of_plasmon_and_onset": "along c", "lowest_plasmon_eV": 17.76, "interband_onset_eV": null, "reflectance_percent": {"450 nm": 44, "550 nm": 54, "633 nm": 56, "650 nm": 56}, "permittivity_at_633_nm": {"ε1": -2.0, "ε2": 21}, "interband_ε2": {"0.5 eV": 72, "0.75 eV": 61, "1 eV": 31, "1.25 eV": 22, "1.5 eV": 21, "2 eV": 20, "3 eV": 11, "5 eV": 10}, "plasmonic_quality_−ε1/ε2_at_633_nm": 0.1, "colour_CIELAB": {"L*": 78, "a*": 0, "b*": 10, "C*": 10}, "sunlight_absorbed_by_an_opaque_piece_percent": 43, "daylight_through_a_10_nm_film_percent": 27, "width_of_hyperbolic_range_eV": 0.0, "absorption_of_a_small_sphere_in_water_um2_per_um3": {"400 to 700 nm": 18, "700 to 1350 nm": 6.0}, "mean_interband_ε2_from_800_to_2500_nm": 39}, "structure": {"cell": {"a": 6.773, "c": 3.734}, "sites": [["Ca", "1a", 0, 0, 0], ["Ni", "3j", 0.5371, 0.4629, 0], ["Ni", "3k", 0.207, 0.793, 0.5], ["Ge", "1c", "1/3", "2/3", 0], ["Ge", "3k", 0.8086, 0.1914, 0.5]], "relaxed_in": "r²SCAN", "starting_structure": "a calculated one from the Open Quantum Materials Database"}, "ground_state": {"method": "r²SCAN", "program": "dft", "energy_above_hull_meV_per_atom": 3, "magnetic_order": "none"}, "notes_on_the_results": {"notes": ["The free electrons' plasma energy is 3.18 eV (2.9 across c and 3.7 along c). The plasmon is given for light polarised along c, where the crystal conducts best. That polarisation's ε₁ first rises through zero at 1.38 eV, but with an ε₂ of 19 that is too damped to count as a plasmon. The lowest zero that is sharp, or has little loss, is the plasmon at 17.76 eV.", "For light polarised along c, the ε₂ of the transitions between bands is already over 1 at 0.3 eV, the lowest energy that is looked at, so no onset is given. A clear window, in which it stays under 1 just above the plasmon, is looked for only where the plasmon lies under 5 eV.", "The absorption of a small sphere of it in water has no strong, clear peak between 0.5 and 5 eV, but rises to 49 μm² per μm³ by 5 eV. The sphere's plasmon needs ε₁ near −3.5 and a small ε₂.", "From 0.49 eV to 0.70 eV, ε₁ is negative for one polarisation and positive for another, and that is the widest of several such stretches. But to count as hyperbolic it has to be larger in size than ε₂ in both, and no such range is 0.05 eV wide. Within that stretch it comes nearest at 0.64 eV, where ε is 2.8 + 71i across c and −38 + 53i along c."]}, "run_times": {"this_property": ["r²SCAN single point with independent-particle optics (11 atoms, 588 k-points, 171 bands, k·p interpolation between the k-points): 2.1 min on 4 vCPUs (AMD EPYC)."]}}